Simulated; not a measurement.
{"formula": "Mn3O4", "space_group": "I4_1/amd", "property": "relaxed structure and ground state", "method": {"name": "r²SCAN0", "program": "dft", "in_general": "The crystal is relaxed with density functional theory in a plane-wave PAW code, using r²SCAN0, a hybrid of r²SCAN with a quarter of exact exchange, with spin. DFT starts from a learned potential's guess (PET-MAD or PET-OMat) where that lies near the starting structure, and from the starting structure too where the guess goes far. A few collinear magnetic orders are tried wherever a moment survives, and the relaxation keeps the starting symmetry unless such an order lowers it. All this is at 0 K, for perfectly ordered crystals, without zero-point energy, spin–orbit coupling, a Hubbard U or long-range dispersion forces. Here r²SCAN relaxes each crystal first and searches its magnetic orders. r²SCAN0 then relaxes it again on a coarser k-mesh, and its energy is corrected to the usual mesh by the change that r²SCAN shows between the two. In HSE06, where we tested it, that leaves an error of about 2 meV per atom in an insulator, and up to 20 in a metal. Where both functionals give a crystal no moments and a gap of over 0.15 eV, and r²SCAN shows that the coarser mesh displaces its structure, that is corrected in the same way."}, "values": {"volume_Å3_per_atom": 11.08, "density_g_per_cm3": 4.9, "formation_energy_eV_per_atom": -2.144, "band_gap_eV": 3.95, "least_direct_gap_eV": 3.98, "magnetic_order": "antiferromagnetic", "net_spin_moment_μB_per_formula_unit": 0.0, "largest_atomic_spin_moment_μB": 4.09}, "structure": {"origin_choice": 2, "cell": {"a": 5.738, "c": 9.423}, "sites": [["Mn", "4a", 0, 0.75, 0.125], ["Mn", "8d", 0, 0, 0.5], ["O", "16h", 0, 0.0291, 0.2584]], "relaxed_in": "r²SCAN0", "starting_structure": "a measured one from the Crystallography Open Database", "before_relaxation": {"space_group": "I4_1/amd", "origin_choice": 2, "cell": {"a": 5.769, "c": 9.46}, "sites": [["Mn", "4a", 0, 0.75, 0.125], ["Mn", "8d", 0, 0, 0.5], ["O", "16h", 0, 0.0277, 0.2592]]}}, "measured": ["Measured at 295 K: a = 5.769 Å and c = 9.460 Å (Baron et al., American Mineralogist 83, 786, 1998; COD 9001963). The relaxed volume is 1.5% smaller. In the measured cell, the relaxed fractional coordinates put every atom within 0.02 Å of its measured place."], "notes_on_the_results": {"notes": ["Relaxed Mn₃O₄: space group I4_1/amd, 14 atoms in the primitive cell, 11.08 Å³ per atom, 4.90 g/cm³", "Neighbours: Mn1 has 4 O at 2.04 Å [MnO₄ tetrahedron, angles 104 to 112°]. Mn2 has 6 O (4 at 1.92 and 2 at 2.28 Å) [MnO₆ octahedron, uneven bonds, angles 83 to 97°]. O has 4 Mn (2 at 1.92, 1 at 2.04 and 1 at 2.28 Å). The shortest Mn–Mn distance is 2.87 Å.", "Formation energy: −2.144 eV per atom, from antiferromagnetic δ-Mn (space group Im-3m, not its usual form) and O₂ molecules.", "Magnetism: antiferromagnetic, with no net moment. Spins are opposed in all of the Mn2–Mn2 pairs at 2.87 Å and in half at 3.11 Å. The spins form (110) layers 1.0 Å apart, two up and two down. The moments within atomic spheres, whose radii are about 0.4 of each atom's shortest bond and so grow with it, are Mn1 ±4.09; Mn2 ±3.35; O ±0.07 and ±0.03 μB. r²SCAN searched the magnetic orders from 14 collinear starts, and its best with opposed spins was then relaxed in r²SCAN0, as were parallel spins. In r²SCAN0 it lies 48 meV per Mn below them. In r²SCAN itself, the best order with opposed spins lies 84 meV per Mn below parallel spins.", "This order strains the crystal by up to 0.3% and shifts atoms by up to 0.01 Å, which is averaged out in the structure above.", "r²SCAN had relaxed the crystal to 11.12 Å³ per atom.", "Band gap (r²SCAN0): 3.95 eV, indirect, from a point near k = (0.38, 0.38, 0.57) to a point near k = (0.5, 0.5, 0.39). At their nearest, the two edges' k-points lie 0.18 Å⁻¹ apart. The least direct gap is 3.98 eV, at a point near k = (0.5, 0.5, 0.39). On this structure r²SCAN's gap is 1.20 eV, and its least direct gap is 1.22 eV. Here k is in the reciprocal axes of the conventional cell."]}, "run_times": {"this_calculation": ["r²SCAN single point, 21 runs (spin-polarised): from 13 s (14 atoms, 32 k-points) to 75 s (14 atoms, 256 k-points) on 4 vCPUs (Intel Xeon), summing to 16 min.", "r²SCAN single point, 5 runs (spin-polarised): from 11 s (28 atoms, 36 k-points, light settings) to 95 s (28 atoms, 128 k-points) on 16 vCPUs, summing to 3.5 min.", "r²SCAN relaxation, 4 runs (spin-polarised): from 50 s (14 atoms, 5×5×5 k-mesh, 6 steps) to 7.6 min (28 atoms, 36 k-points, 9 steps) on 16 vCPUs (Intel Xeon), summing to 11 min.", "r²SCAN0 single point, 4 runs (14 atoms, 32 k-points, spin-polarised): 44 s to 1.8 min each on 16 vCPUs, summing to 5.3 min.", "PBEsol+U single point, 4 runs (14 atoms, 16 k-points, spin-polarised): 9 to 20 s each on 4 vCPUs (Intel Xeon), summing to 65 s.", "PBEsol+U search for the lowest filling of the orbitals, 2 runs (14 atoms, 16 k-points, spin-polarised, light settings): 8 to 36 s each on 4 vCPUs (Intel Xeon).", "r²SCAN0 relaxation, 2 runs (14 atoms, 32 k-points, spin-polarised): 2.2 min (5 steps) and 5.2 min (6 steps) on 16 vCPUs (AMD EPYC).", "r²SCAN single point with band energies, 3 runs (14 atoms, 245 k-points, spin-polarised): from 36 s (bands at 137 k-points) to 80 s (bands at 32 k-points) on 16 vCPUs, summing to 3.0 min.", "r²SCAN0 single point with band energies (14 atoms, 4×4×4 k-mesh, bands at 5 k-points, spin-polarised): 2.4 min on 16 vCPUs (Intel Xeon).", "Together these used 9.8 vCPU-hours."]}}